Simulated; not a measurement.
{"formula": "Ag3Sn2Si3P6", "space_group": "I-43m", "property": "core-level shift in X-ray photoemission", "of": {"line": "Si 2p", "reference": "silicon, in space group 227"}, "method": {"name": "r²SCAN without spin–orbit coupling, with a core electron taken out of one atom in a supercell of 28 atoms, and the valence electrons relaxed (ΔSCF). Our own script subtracts the reference crystal's result", "program": "VASP 6.6.1, with our DFT code and pydefect 0.10.1 for a charged supercell's images", "known_error": "In our tests on 31 lines of mostly covalent crystals with a gap and no oxygen or halogen, it missed the measured shifts by 0.3 eV on average, usually too high, and by about 0.9 in diamond, AlN and ZnS, while in ionic oxides most shifts were about 1 eV too high."}, "notes": ["The hole leaves the supercell charged. The screening part includes a correction of +0.12 eV for its periodic images, with the electrons' permittivity of 20.5 that our DFT code gives in r²SCAN.", "Counted from the valence band's top, as the known error's measurements of such crystals are too, a shift tells as much of that top as of the atom's charge. Counted from the Fermi level, as most spectra are, the line would lie higher by up to that top's real distance from the conduction band. The top is r²SCAN's, whose error differs between kinds of state, so a small shift between two crystals with unlike tops may be the functional's.", "The reference is counted from its valence band's top, so the shift is higher than it would be from its Fermi level, by up to its gap. The reference's hole is corrected for its periodic images, and that is subtracted with it.", "A positive shift is a higher binding energy than the reference's. The initial-state part is from the level's depth in the ground state, and the screening part is positive where the hole is screened less well than in the reference. Satellites, vibrations and surfaces are left out.", "The level's depth is from the crystal's own cell, and the screening part from two runs of the supercell with the same settings, with the hole and without. There the hole's atom is a species of its own, and the others may have softer PAW files.", "The reference was calculated at its measured structure."], "caution": "The crystal's structure or ground state is in some doubt; see the notes after the results.", "structure": {"cell": {"a": 10.407}, "sites": [["Ag", "12e", 0.1966, 0, 0], ["Sn", "8c", 0.2053, 0.2053, 0.2053], ["Si", "12d", 0.25, 0.5, 0], ["P", "24g", 0.1257, 0.1257, 0.6266]], "relaxed_in": "r²SCAN", "starting_structure": "a measured one from the Crystallography Open Database"}, "values": {"binding_energy_from_the_valence_band_top_eV": 100.75, "binding_energy_shift_eV": 1.96, "initial_state_part_eV": 1.97, "screening_part_eV": -0.01, "counted_from": "the valence band's top", "reference_counted_from": "the valence band's top"}, "ground_state": {"method": "r²SCAN", "program": "our DFT code", "energy_above_hull_meV_per_atom": 0, "magnetic_order": "none"}, "notes_on_the_results": {"notes": ["The remaining notes are on the crystal's structure and ground state.", "In r²SCAN, a gap as narrow as this crystal's is often half the real one, or less."]}, "run_times": {"this_property": ["Our DFT code, r²SCAN DFPT permittivity and Born charges with their ground state (28 atoms, 4×4×4 k-mesh, 4×4×4 k-mesh for the density and further k-points of its own for the field's response): 2.8 min on 16 vCPUs (AMD EPYC).", "Our DFT code, r²SCAN DFPT permittivity and Born charges with their ground state (2 atoms, 9×9×9 k-mesh, 9×9×9 k-mesh for the density and further k-points of its own for the field's response): 3 s on 4 vCPUs (AMD EPYC).", "pydefect, image-charge correction, 2 runs: 1 to 2 s each on 4 vCPUs.", "Its runs, timed or not, include those on its reference."]}}